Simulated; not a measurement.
{"formula": "YbBeF4", "space_group": "P2_1/c", "property": "refractive index and optical absorption", "method": {"name": "r²SCAN by independent particles, moved to HSE06's gap, without excitons, local fields, phonons or spin–orbit coupling", "program": "dft", "known_error": "We have no test on compounds of ytterbium, and in our tests on 54 other crystals with direct gaps over 1.2 eV, it missed the refractive index measured below the gap by 3% on average."}, "notes": ["The onsets share the error of HSE06's gap. In our tests on two compounds of divalent ytterbium, HSE06's gap without spin–orbit coupling was 0.3 and 0.85 eV narrower than the measured one.", "HSE06 puts ytterbium's filled 4f levels too high, so a gap that starts from them is too narrow, and far too narrow with the coupling.", "The remaining notes are on the crystal's structure and ground state.", "r²SCAN binds trivalent Yb too weakly, by about 0.6 eV for each Yb atom beyond its usual error, and divalent YbCl₂ by 0.4, in our tests against measurement.", "r²SCAN puts ytterbium's filled 4f states too high, so the real gap may be much wider than r²SCAN's.", "The ground state's two gaps alone don't show whether spin–orbit coupling has inverted the bands.", "With spin–orbit coupling a gap in r²SCAN is usually too narrow, unless the bands are inverted, so it needn't be nearer the real one than the gap without."], "caution": "Some of these results are doubtful; see the notes after them.", "values": {"refractive_index_at_long_wavelengths": 1.51, "electronic_permittivity": 2.29, "refractive_index_at_589_nm": 1.53, "birefringence_at_long_wavelengths": 0.007, "birefringence_at_589_nm": 0.008, "abbe_number": 43, "onset_of_direct_absorption_at_1_per_μm_eV": 3.5, "onset_above_band_gap_eV": 0.33, "onset_of_direct_absorption_at_10_per_μm_eV": 5.67, "direct_absorption_at_589_nm_per_μm": 0, "efficiency_of_an_ideal_solar_cell_0.5_μm_thick_by_direct_absorption_percent": 1.3}, "structure": {"cell": {"a": 6.34, "b": 6.862, "c": 7.984, "beta": 126.29}, "sites": [["Yb", "4e", 0.1821, 0.1558, 0.278], ["Be", "4e", 0.3107, 0.6617, 0.1977], ["F", "4e", 0.119, 0.662, 0.6139], ["F", "4e", 0.1825, -0.0034, 0.7485], ["F", "4e", 0.3385, 0.6029, 0.0245], ["F", "4e", 0.406, 0.2105, 0.1192]], "relaxed_in": "r²SCAN", "starting_structure": "a calculated one from the Materials Project"}, "ground_state": {"method": "r²SCAN", "program": "dft", "energy_above_hull_meV_per_atom": 0, "magnetic_order": "none"}, "notes_on_the_results": {"notes": ["The shift to HSE06's gap, of 2.68 eV, is probably set by d or f levels. It would then be false for the other transitions, and this spectrum far from the real one.", "Every transition is moved up by 2.68 eV, which makes the least direct gap 3.18 eV, as in HSE06. That is also its band gap, to within 0.02 eV.", "The transition across r²SCAN's least direct gap, at Γ, is forbidden or nearly so: its Kane energy 2|p|²/m is under 0.01 eV. No transition at that point up to 3.0 eV higher has a mean Kane energy of 1 eV.", "Direct absorption that is under 1 per μm, but can still matter in a thick piece, begins at the least direct gap of 3.18 eV.", "Some polarisation reaches 1 per μm at 3.45 eV, and at 4.98 eV all of them do, a spread of 1.53 eV. The first polarisation lies at 49° from c and the last along c, 47° apart. In between, the strongest absorption falls back to 1.0 per μm, at 4.44 eV.", "Up to 10 eV, the mean ε₂, smoothed, has peaks of 1.1 at 5.8 eV, 1.2 at 6.3 eV and 0.77 at 7.7 eV.", "Sunlight (AM1.5G) offers 1.1 mA/cm² above the band gap of 3.17 eV, of which a film 500 nm thick on a mirror, with no reflection at its front, absorbs 0.5. With only the radiative loss of a perfect absorber with that gap, a film's efficiency would be 1.3%. That is as uncertain as the absorption near the edge.", "The shift exceeds the gap that it corrects, so the strength of the absorption near the edge is uncertain. r²SCAN misplaces the f levels of Yb, so the transitions from or to them are unreliable.", "Spin–orbit coupling, which is left out, narrows the least direct gap by 0.65 eV, and may move the onsets by as much. The Abbe number would be lower, with the edge so near to blue light. A solar cell's efficiency could be far from this one."]}, "run_times": {"this_property": ["HSE06 single point with band energies (24 atoms, 60 k-points, bands at 7 k-points): 6.0 min on 16 vCPUs (AMD EPYC).", "r²SCAN single point with independent-particle optics, 2 runs (24 atoms, 126 k-points): 20 s (1 k-point for the optics, 50 empty bands) and 7.3 min (85 empty bands) on 16 vCPUs (AMD EPYC).", "Together these used 3.7 vCPU-hours."]}}